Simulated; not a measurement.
{"formula": "Ti3Pd4Sn2", "space_group": "P-3m1", "property": "relaxed structure and formation energy", "method": {"name": "r²SCAN", "program": "dft", "known_error": "On alloys and other crystals with few anions or none in our tests, it missed measured formation enthalpies by 0.05 eV per atom and volumes by 1.5% on average. Its competing phases and elements may have used any of our builds. Put on one zero, their energies agreed within 0.13 meV per atom in nine of ten, but about one magnetic run in fifty ended in another state."}, "notes": ["A learned potential took the relaxation's first steps, and DFT finished it. No distortion of lower symmetry was looked for, except any that an order of spins or orbitals brings, so the crystal may be unstable against one.", "The values with spin–orbit coupling rest on a further run, with no atom moved and the spins started along c. All the others leave it out.", "The hull is built from a list of measured and predicted phases of these elements, in the same method. Most of those were relaxed by a learned potential and then loosely by DFT, which in a few left the potential's cell as it was.", "In our tests the cohesive energies of 22 transition metals missed by 0.4 eV per atom on average, and a compound carries its elements' errors in proportion.", "The states at the Fermi level are averaged over about 0.1 eV.", "A label such as Ti1 counts that element's sites, in the structure's order.", "The formation energy is relative to ω-Ti (lower in r²SCAN than its usual form), fcc Pd (ferromagnetic in r²SCAN, unlike the real metal; the moments lower that metal by about 10 meV per Pd atom) and grey Sn.", "Our list of phases has no other structure of this formula, so none was compared.", "r²SCAN puts grey tin, the reference for Sn, about 0.1 eV per atom too far below white tin, the metal (against the real difference in Mehl et al., arXiv:2010.07168). So a metal's formation energy can be about 0.1 eV too high for each Sn atom, as our fit to measured intermetallics also finds, with a wide scatter. That changes its energy above the hull only where elemental Sn is a competing phase.", "r²SCAN can give a metal moments that are too large, or that the real one lacks, and can choose the wrong order."], "caution": "Some of these results are doubtful; see the notes after them.", "structure": {"cell": {"a": 4.513, "c": 8.472}, "sites": [["Ti", "1a", 0, 0, 0], ["Ti", "2d", "1/3", "2/3", 0.4329], ["Pd", "2c", 0, 0, 0.3355], ["Pd", "2d", "1/3", "2/3", 0.0923], ["Sn", "2d", "1/3", "2/3", 0.7723]], "relaxed_in": "r²SCAN", "before_relaxation": {"source": "a calculated one from the Alexandria database", "space_group": "P-3m1", "cell": {"a": 4.534, "c": 8.538}, "sites": [["Ti", "1a", 0, 0, 0], ["Ti", "2d", "1/3", "2/3", 0.4307], ["Pd", "2c", 0, 0, 0.3383], ["Pd", "2d", "1/3", "2/3", 0.0914], ["Sn", "2d", "1/3", "2/3", 0.7708]]}}, "values": {"formation_energy_eV_per_atom": -0.588, "energy_above_hull_meV_per_atom": 51, "cohesive_energy_eV_per_atom": 4.7, "band_gap_eV": 0.0, "states_at_fermi_level_per_eV_per_atom": 0.44, "unenhanced_sommerfeld_coefficient_mJ_per_K2_per_mol_of_atoms": 1.04, "density_g_per_cm3": 8.96, "volume_Å3_per_atom": 16.6, "magnetic_order": "ferromagnetic", "kind_of_order_is_decided_in_this_method": false, "net_moment_μB_per_formula_unit": 2.25, "formation_energy_with_spin_orbit_eV_per_atom": -0.585, "band_gap_with_spin_orbit_eV": 0.0, "states_at_fermi_level_with_spin_orbit_per_eV_per_atom": 0.45, "dimensions_of_bonding": 3, "is_polar": false, "nearest_neighbours_Å": {"Pd–Sn": 2.71, "Ti–Pd": 2.72}, "neighbours": {"Ti1": "8 Pd (6 at 2.72 and 2 at 2.84 Å) and 6 Sn at 3.24 Å", "Ti2": "7 Pd (3 at 2.73, 1 at 2.89 and 3 at 3.26 Å), 3 Ti at 2.84 Å and 4 Sn (1 at 2.88 and 3 at 3.13 Å)", "Pd1": "7 Ti (3 at 2.73, 1 at 2.84 and 3 at 3.26 Å), 3 Sn at 2.76 Å and 1 Pd at 2.79 Å", "Pd2": "4 Sn (1 at 2.71 and 3 at 2.85 Å), 4 Ti (3 at 2.72 and 1 at 2.89 Å) and 3 Pd at 3.04 Å", "Sn": "7 Pd (1 at 2.71, 3 at 2.76 and 3 at 2.85 Å) and 7 Ti (1 at 2.88, 3 at 3.13 and 3 at 3.24 Å)"}, "lowest_mixture_of_other_formulas": [{"formula": "TiPdSn", "space_group": "F-43m", "share_of_atoms": 0.667, "formation_energy_eV_per_atom": -0.635, "structure_is_from": "the Materials Project"}, {"formula": "TiPd2", "space_group": "Immm", "share_of_atoms": 0.333, "formation_energy_eV_per_atom": -0.649, "structure_is_from": "the Materials Project"}], "energy_above_that_mixture_meV_per_atom": 51}, "notes_on_the_results": {"notes": ["The magnetic order is undecided, since the lowest states are too close to rank with confidence."]}, "run_times": {"relaxation_and_ground_state": ["The learned potential PET-MAD, first guess at the structure, which DFT may not use (9 atoms): 11 s on 4 vCPUs (AMD EPYC).", "r²SCAN single point, 5 runs (9 atoms): from 9 s (75 k-points, spin-polarised) to 19 s (500 k-points, spin-polarised, light settings) on 4 vCPUs (AMD EPYC), summing to 69 s.", "r²SCAN single point, 11 runs (spin-polarised): from 9 s (9 atoms, 576 k-points, light settings) to 2.0 min (36 atoms, 144 k-points, light settings) on 16 vCPUs (AMD EPYC), summing to 6.3 min.", "r²SCAN relaxation, 2 runs (spin-polarised): 15 s (9 atoms, 320 k-points, 6 steps) and 46 s (18 atoms, 135 k-points, 7 steps) on 16 vCPUs (AMD EPYC).", "r²SCAN single point (9 atoms, 375 k-points, spin-polarised, light settings): 2.4 min on 4 vCPUs (AMD EPYC).", "r²SCAN single point (18 atoms, 225 k-points, spin-polarised, light settings): 37 s on 16 vCPUs (AMD EPYC).", "r²SCAN single point with band energies (9 atoms, 864 k-points, bands at 208 k-points, spin-polarised): 21 s on 16 vCPUs (AMD EPYC).", "r²SCAN single point with density of states (9 atoms, 196 k-points, 1,568-point k-mesh for the density of states, spin-polarised): 17 s on 16 vCPUs (AMD EPYC).", "r²SCAN+SOC single point with density of states (9 atoms, 196 k-points, 1,568-point k-mesh for the density of states): 38 s on 16 vCPUs (AMD EPYC).", "Together these used 2.7 vCPU-hours."]}}